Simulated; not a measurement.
{"formula": "GaN", "space_group": "P6_3mc", "property": "the band gap in LAK, TASK, mTASK or HLE17, semilocal stand-ins for a hybrid", "method": {"name": "a meta-GGA made for gaps, starting from the crystal as relaxed in r²SCAN", "program": "VASP 6.6.1", "settings": {"functional": "HLE17"}, "run_in": "HLE17", "in_general": "Each meta-GGA is self-consistent on the ground state's structure and magnetic order, without spin–orbit coupling. In our tests against measured gaps, mean errors for s–p semiconductors and wide-gap insulators were: TASK +0.1 and −0.5 eV, mTASK +0.4 and +0.5, LAK −0.2 and −2.4, HLE17 −0.3 and −1.7, and r²SCAN −0.6 and −2.5. All were low for oxides with empty d shells, and TASK averaged −0.7 in oxides and fluorides. VASP gives the levels, and our own scripts find the band edges. Any check in GPAW calls Libxc through a wrapper of our own for LAK and HLE17, and makes some of its PAW files afresh.", "caveats": ["HLE17's authors scaled its exchange and correlation empirically, partly to match semiconductors' measured band gaps, and this crystal may have been among those used."]}, "values": {"band_gap_in_HLE17_in_eV": 2.43, "excess_of_the_least_direct_gap_over_the_band_gap_in_HLE17_in_eV": 0}, "structure": {"cell": {"a": 3.183, "c": 5.183}, "sites": [["Ga", "2b", "1/3", "2/3", 0], ["N", "2b", "1/3", "2/3", 0.3769]], "relaxed_in": "r²SCAN", "starting_structure": "a calculated one from the Materials Project"}, "notes_on_the_results": {"notes": ["Band gap in HLE17, by VASP, on the structure that r²SCAN gave: 2.43 eV, direct, at Γ.", "Band gap in r²SCAN itself, by our DFT code in the ground state: 2.35 eV, direct, at Γ."]}, "run_times": {"this_calculation": ["VASP, HLE17 ground state and band-edge search (4 atoms, 245 k-points): 48 s on 16 vCPUs (Intel Xeon)."]}}